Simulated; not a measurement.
{"material": "amorphous Zr₅₃Hf₃₄P₁₃", "nominal_atomic_percent": {"Hf": 34.0, "P": 13.0, "Zr": 53.0}, "how_its_cells_were_made": "The learned potential PET-MAD-S 1.6 cooled 6 melts of about 100 atoms (starting temperature 2800 to 3100 K) at 31 to 34 K/ps, with its pressure corrected to DFT's, to 45% of their starting temperature, and then to 300 K in a few ps. VASP, in r²SCAN at one k-point, without spin, then relaxed each glass's atoms and volume at 0 K. So fast a quench leaves more disorder than a real glass has, and the composition may really crystallise or unmix.", "cell": "Number 2 of 5. One cell's values scatter about the glass's.", "atoms_in_the_cell": {"Hf": 34, "P": 14, "Zr": 54}, "structure": {"method": "A learned potential's quench, relaxed in r²SCAN by VASP.", "cubic_cell_side_angstrom": 12.94, "positions_angstrom": {"Hf": [[1.95, 5.21, 6.58], [11.95, 8.37, 11.48], [6.61, 1.71, 8.76], [6.32, 6.92, 11.5], [5.31, 9.01, 6.86], [11.22, 0.35, 12.15], [11.18, 1.85, 6.58], [2.95, 7.02, 11.45], [6.88, 2.8, 2.69], [10.33, 11.2, 7.54], [6.73, 10.82, 12.19], [6.17, 0.65, 0.68], [4.28, 0.92, 6.98], [12.61, 5.27, 11.22], [7.06, 6.14, 8.21], [3.56, 3.37, 5.07], [11.0, 9.64, 4.79], [10.05, 7.6, 6.93], [1.43, 2.16, 7.32], [3.48, 9.06, 4.22], [3.79, 2.55, 0.11], [8.03, 0.68, 11.4], [8.88, 3.72, 7.47], [12.64, 7.07, 5.42], [7.44, 12.89, 3.33], [6.27, 8.3, 3.76], [10.06, 3.41, 12.04], [7.26, 11.68, 8.54], [12.41, 12.51, 1.91], [4.79, 4.56, 10.57], [2.2, 12.13, 3.14], [9.1, 2.53, 4.5], [9.26, 1.54, 1.38], [1.27, 0.65, 12.19]], "P": [[6.29, 8.72, 0.88], [4.54, 11.34, 8.08], [12.35, 0.07, 8.04], [7.45, 7.58, 6.02], [5.7, 2.1, 11.24], [12.05, 7.72, 2.91], [8.63, 5.66, 12.41], [11.02, 9.09, 9.04], [1.55, 3.25, 11.57], [2.72, 9.89, 1.75], [4.7, 5.36, 0.1], [2.36, 11.48, 11.13], [10.52, 3.8, 9.61], [2.26, 1.13, 5.02]], "Zr": [[0.19, 7.35, 8.78], [2.74, 11.34, 6.06], [2.54, 9.68, 9.24], [0.63, 9.84, 3.58], [9.43, 4.43, 2.1], [7.8, 3.92, 10.23], [0.38, 3.34, 5.04], [3.2, 2.05, 9.84], [8.32, 9.86, 2.42], [9.44, 7.39, 3.69], [9.11, 11.81, 0.69], [5.67, 11.58, 5.43], [4.78, 3.95, 7.71], [5.22, 10.79, 2.32], [2.33, 7.98, 6.6], [3.49, 12.4, 0.53], [6.35, 2.56, 5.64], [8.23, 8.82, 9.04], [12.54, 2.88, 0.4], [8.37, 0.29, 6.35], [2.05, 5.0, 0.62], [12.12, 4.67, 7.82], [1.96, 4.83, 9.47], [11.19, 9.63, 1.24], [4.22, 6.93, 8.82], [4.08, 7.46, 1.65], [8.74, 8.4, 12.58], [12.52, 11.37, 10.07], [0.07, 9.98, 7.22], [4.58, 4.46, 2.58], [9.65, 10.77, 10.86], [10.98, 6.5, 0.58], [10.13, 12.28, 3.85], [1.03, 7.77, 1.02], [11.64, 1.97, 3.25], [3.98, 9.6, 12.3], [0.8, 10.64, 0.08], [6.91, 3.71, 0.01], [1.97, 12.55, 8.73], [12.69, 2.14, 10.01], [12.93, 12.68, 5.28], [1.82, 2.28, 2.52], [4.78, 12.55, 10.56], [4.54, 0.88, 3.48], [4.79, 6.23, 5.4], [7.15, 6.31, 1.67], [8.18, 10.11, 5.6], [5.55, 9.47, 9.82], [7.66, 5.25, 4.78], [9.83, 0.98, 9.21], [12.4, 5.02, 2.62], [10.63, 4.84, 5.33], [2.15, 6.04, 3.72], [9.88, 6.45, 10.07]]}}, "density": {"method": "The volume that VASP's r²SCAN gave after the learned potential's quench.", "known_error": "Against 31 measured amorphous metals it was 3% high on average, and its root-mean-square error in a change was 9%.", "g_per_cm3": 8.76}, "resistivity": {"method": "Calculated by the Kubo–Greenwood formula, in r²SCAN without spin, by our plane-wave PAW DFT code, at 500 eV on a shifted 3×3×3 mesh. The formula's delta function is broadened to a half-width of 0.1 eV at 1/e of its height. The conductivity is averaged over the axes. The structure is VASP's relaxed one, with no thermal motion, so the temperature enters only by the Fermi function. Spin–orbit coupling, localisation beyond the cell, and a real sample's impurities, voids and surfaces are left out.", "known_error": "It narrowly missed our bar on 93 measured amorphous metals with under 40% of Mn, Fe and Co. It was about 10% low on average, and the root-mean-square error of the logarithm was 26% (32% among films), against 53% for one constant. By a split made afterwards, the 71 that are based on transition metals give 21% against 28%, with 83% of clearly different pairs in the right order, where our bar is 85%. All ten that measure over 300 µΩ cm came out at 0.4 to 0.7 of that. Only one of the 93 held nitrogen, and none was a boride or phosphide of an early transition metal.", "at_300_k_microohm_cm": 170.0, "at_other_broadenings_microohm_cm": {"0.05 eV": 166.0, "0.2 eV": 167.0, "0.4 eV": 161.0}, "notes_on_the_results": {"cautions": ["Among the checked alloys that were calculated at 100 to 200 µΩ cm, one constant did as well as this method (22%), so a small difference from another such alloy may not be real."]}}, "density_of_states": {"method": "Our sums over the same levels, in r²SCAN without spin, by our plane-wave PAW DFT code, each broadened by exp(−x²/s²) with s = 0.15 eV, and counting both spins.", "known_error": "It wasn't checked against measurements. A measured Sommerfeld coefficient is larger than the bare one, by the electrons' coupling to vibrations and spins.", "at_the_fermi_level_per_ev_and_atom": 0.97}, "run_times": ["r²SCAN ground state and Kubo–Greenwood sums in our DFT code (102 atoms): 538 s on 16 vCPUs (AMD EPYC)."]}